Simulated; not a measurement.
{"conductor": "HfN (rock salt)", "boundary": "Σ9 (114)[1-10] symmetric tilt boundary", "disorientation_deg": 38.9, "series": ["The resistance of grain boundaries in HfN (rock salt): symmetric tilt about [1-10]", "The resistance of grain boundaries in HfN (rock salt): the misorientation of the (114) twin, on other planes through [1-10]", "The resistance of the Σ9 (114)[1-10] symmetric tilt boundary in cubic conductors"], "method": "Landauer transmission at zero bias between two semi-infinite perfect crystals, from plane-wave PAW DFT in our DFT code, in r²SCAN, PBEsol and LDA, all on one structure. The junction's potential comes from a slab of 182 atoms, with about 15 Å or more of each crystal, k-points that span 57 Å or more, Fermi–Dirac occupations at 300 K and no search for lower electronic states. Each crystal's potential comes from a bulk run of its own. The plane waves fade out smoothly around 510 eV in r²SCAN, 480 eV in PBEsol and 510 eV in LDA. The conductance per area, G, is averaged over the electrons' energies at 300 K, with the atoms at rest, and is summed over 257 inequivalent k-points in r²SCAN, which the program refined. With G₁ and G₂ the perfect crystals' ballistic conductances, the specific resistance is 1/G − (1/G₁ + 1/G₂)/2, a formula that takes the arriving electrons' directions to be randomised. G is both spins' sum, as if they mixed freely in the crystals. 1 fΩ m² is 10⁻¹⁵ Ω m². In r²SCAN, PBEsol and LDA we left out the program's second self-consistent run, at 300 K and on refined k-points.", "structure_found_by": "The clean boundary is flat, ordered and at 0 K. 3,144 trials on interatomic potentials, ranked by the learned potential PET-MAD, proposed its forms, at the crystal's own composition. r²SCAN relaxed the best in a periodic bicrystal, whose boundaries are about 13 Å apart, and this is the lowest that ended soundly, or the simplest that ties with it. It was then set between two perfect crystals at r²SCAN's lattice, which were held at the offset of that bicrystal's grains, and r²SCAN relaxed the 20 Å between them again, in a slab with about 7 Å or more of each.", "tests": "On 15 ordered grain boundaries in 11 conductors, 25 Å of each crystal in the slab changed the resistance by at most 0.5%. Relaxing a region about 10 Å thicker around each of those boundaries changed its resistance by at most 2%. As a second code, SIESTA with TBtrans repeated 200 of our smaller ordered boundaries in PBEsol, on the same structures and by the same formula. Of those, 95 had a guest, and 183 were drawn at random. It gave no result on 2 more. Our DFT code's whole resistance differed from SIESTA's by a median 1.3%, and by at most 20%.", "lab_check": "We found no usable measurement of the resistance of a boundary or fault in such a compound. On elemental metals' clean boundaries this method missed its lab check, as in earlier studies, since real polycrystals resisted up to several times as much.", "doubts": ["Some of these results are doubtful; see the notes after them."], "results": {"r²SCAN": {"specific_resistance_fOhm_m2": 2.42, "conductance_per_fOhm_m2": 0.3011, "perfect_crystal's_ballistic_conductance_per_fOhm_m2": 1.11, "percent_of_channels_reflected": 72.9, "specific_resistance_by_spin_fOhm_m2": {"up": 4.76, "down": 4.93}, "program's_estimate_of_the_k_sum's_error_in_the_conductance_percent": 0.8}, "PBEsol": {"specific_resistance_fOhm_m2": 2.22, "conductance_per_fOhm_m2": 0.3208, "perfect_crystal's_ballistic_conductance_per_fOhm_m2": 1.11, "percent_of_channels_reflected": 71.2, "specific_resistance_by_spin_fOhm_m2": {"up": 4.44, "down": 4.43}, "program's_estimate_of_the_k_sum's_error_in_the_conductance_percent": 0.5}, "LDA": {"specific_resistance_fOhm_m2": 2.22, "conductance_per_fOhm_m2": 0.3211, "perfect_crystal's_ballistic_conductance_per_fOhm_m2": 1.12, "percent_of_channels_reflected": 71.2, "specific_resistance_by_spin_fOhm_m2": {"up": 4.44, "down": 4.44}, "program's_estimate_of_the_k_sum's_error_in_the_conductance_percent": 0.6}}, "range_across_methods_as_percent_of_their_mean": 8.8, "resistivity_that_one_such_boundary_across_a_line_every_10_nm_would_add_uOhm_cm": {"r²SCAN": 24.2, "PBEsol": 22.2, "LDA": 22.2}, "copper_calculated_likewise": {"boundary": "Σ5 (210)[001] symmetric tilt boundary", "specific_resistance_fOhm_m2": {"r²SCAN": 0.142, "PBEsol": 0.14, "LAK": 0.146}, "this_boundary's_over_that": {"r²SCAN": 17, "PBEsol": 16}}, "the_boundary": {"about": "In r²SCAN, for the clean boundary in the periodic bicrystal. A bond joins unlike atoms within 2.83 Å. An atom is disturbed if its neighbours lie, as a root mean square, over a tenth of the shortest bond from their places in either grain.", "lattice_constants_A": [4.525, 4.525, 4.525], "energy_J_m2": 1.788, "excess_volume_A3_per_A2": 0.92, "repeat's_area_A2": 43.4, "the_boundary's_plane_is": "no mirror or glide plane", "disturbed_atoms_per_nm2": 55.2, "net_bonds_missing_per_nm2": 27.6, "shortest_distances_A": {"bicrystal": {"Hf–Hf": 3.06, "Hf–N": 2.02, "N–N": 2.85}, "bulk": {"Hf–Hf": 3.2, "Hf–N": 2.26, "N–N": 3.2}}}, "its_electrons": {"method": "r²SCAN", "percent_reflected_at_0.15_eV_below_the_Fermi_level_at_it_and_0.15_eV_above": [74, 73, 72], "least_and_most_Bader_charge_e": {"between_the_crystals": {"N": [-2.05, -1.8], "Hf": [1.1, 2.38]}, "in_the_lower_crystal": {"N": -2.02, "Hf": 2.02}}, "least_and_most_moment_muB": {"N": [-0.03, 0.0], "Hf": [-0.19, 0.01]}}, "structure": {"repeat_in_the_plane_A": [[3.1999, 0.0, 0.0], [0.0, 13.576, 0.0]], "lower_crystal": {"fills_the_heights_below_A": 3.489, "vectors_A": [[-3.1999, 0.0, 0.0], [0.0, -13.576, 0.0], [1.5999, -5.2796, 0.5333]], "atoms_A": [["Hf", 2.4, 4.202, 6.422], ["N", 2.4, 6.465, 9.622]]}, "atoms_between_A": [["N", 0.8, 10.235, 3.759], ["Hf", 0.8, 3.441, 3.784], ["N", 2.4, 4.967, 4.257], ["Hf", 2.4, 11.738, 4.304], ["N", 0.8, 13.255, 4.808], ["Hf", 0.8, 6.467, 4.835], ["N", 2.4, 7.984, 5.346], ["Hf", 2.4, 1.176, 5.359], ["N", 0.8, 2.7, 5.886], ["Hf", 0.8, 9.478, 5.899], ["N", 2.4, 10.974, 6.461], ["Hf", 2.4, 4.22, 6.396], ["Hf", 0.8, 12.5, 6.936], ["N", 0.8, 5.694, 6.991], ["Hf", 2.4, 7.213, 7.467], ["N", 2.4, 0.428, 7.505], ["Hf", 0.8, 1.95, 7.981], ["N", 0.8, 8.697, 8.066], ["N", 2.4, 3.428, 8.571], ["Hf", 2.4, 10.209, 8.617], ["N", 0.8, 11.724, 9.129], ["Hf", 0.8, 4.948, 9.148], ["N", 2.4, 6.435, 9.583], ["Hf", 2.4, 13.224, 9.66], ["N", 0.8, 1.188, 10.075], ["Hf", 0.8, 7.874, 10.213], ["N", 2.4, 9.424, 10.688], ["Hf", 2.4, 2.549, 10.888], ["N", 0.8, 3.982, 11.067], ["Hf", 0.8, 10.978, 11.33], ["N", 2.4, 12.57, 11.656], ["N", 0.8, 7.244, 12.457], ["Hf", 0.8, 5.167, 12.707], ["N", 2.4, 1.623, 12.721], ["Hf", 2.4, 8.644, 12.755], ["Hf", 0.8, 0.1, 12.906], ["N", 0.8, 3.969, 14.389], ["Hf", 0.8, 10.767, 14.396], ["Hf", 2.4, 2.51, 14.596], ["N", 2.4, 9.268, 14.872], ["N", 0.8, 1.076, 15.258], ["Hf", 0.8, 7.818, 15.41], ["Hf", 2.4, 13.109, 15.815], ["N", 2.4, 6.325, 15.938], ["Hf", 0.8, 4.843, 16.329], ["N", 0.8, 11.627, 16.472], ["N", 2.4, 3.331, 16.901], ["Hf", 2.4, 10.118, 16.926], ["Hf", 0.8, 1.805, 17.405], ["N", 0.8, 8.58, 17.474], ["N", 2.4, 0.322, 17.977], ["Hf", 2.4, 7.078, 18.073], ["N", 0.8, 5.562, 18.514], ["Hf", 0.8, 12.394, 18.522], ["N", 2.4, 10.877, 19.076], ["Hf", 2.4, 4.093, 19.078], ["N", 0.8, 2.571, 19.555], ["Hf", 0.8, 9.363, 19.619], ["N", 2.4, 7.869, 20.175], ["Hf", 2.4, 1.083, 20.151], ["N", 0.8, 13.138, 20.645], ["Hf", 0.8, 6.347, 20.666], ["N", 2.4, 4.841, 21.217], ["Hf", 2.4, 11.645, 21.218], ["N", 0.8, 10.127, 21.737], ["Hf", 0.8, 3.328, 21.729], ["N", 2.4, 1.838, 22.29], ["Hf", 2.4, 8.616, 22.276], ["N", 0.8, 7.109, 22.81], ["Hf", 0.8, 0.319, 22.77]], "upper_crystal": {"fills_the_heights_above_A": 23.074, "vectors_A": [[3.1999, 0.0, 0.0], [0.0, 13.576, 0.0], [-1.5999, 5.2796, 0.5333]], "atoms_A": [["Hf", 0.8, 9.374, 19.607], ["N", 0.8, 7.111, 22.807]]}}, "notes_on_the_results": {"doubts": ["In PBEsol and LDA: the program warned of lost moment.", "In the transmission's longer slab r²SCAN leaves a force of 0.35 eV/Å on a relaxed atom."]}, "run_times": ["r²SCAN relaxation between two leads, in our DFT code (122 atoms): 1,406 s on 32 vCPUs (AMD EPYC 9755).", "r²SCAN transmission in our DFT code (182 atoms): 338 s on one H100.", "PBEsol transmission in our DFT code (182 atoms): 290 s on one H100.", "LDA transmission in our DFT code (182 atoms): 277 s on one H100."]}